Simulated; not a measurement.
{"formula": "Hf2NbRh", "space_group": "P4/mmm", "property": "plasma frequency and Fermi velocity", "method": {"name": "r²SCAN", "program": "The DFT code and BoltzTraP2 26.3.1", "known_error": "In our tests on 28 metals, its plasma frequencies missed the measured ones by 13% in the median and were mostly too high, most of all in the magnets Fe and FeSn, at 1.7 and 2.6 times the measured."}, "notes": ["BoltzTraP2 interpolated the bands from 330 irreducible k-points. The sums over the Fermi surface are at 300 K, without spin–orbit coupling. The plasma frequency is Drude's, unscreened. All electrons are taken to have one mean free path λ, which isn't calculated. Correlations that make electrons heavier are left out.", "These are the figures of the magnetic order that is given, and can change much with that order."], "caution": "The crystal's structure or ground state is in some doubt; see the notes after the results.", "values": {"plasma_frequency_eV": 4.64, "rms_fermi_velocity_1e5_m_per_s": 4.21, "resistivity_times_mean_free_path_1e-16_ohm_m2": 10.6, "lowest_plasma_frequency_eV": 3.4, "highest_plasma_frequency_eV": 5.15, "resistivity_times_mean_free_path_along_best_axis_1e-16_ohm_m2": 8.88, "resistivity_times_mean_free_path_along_worst_axis_1e-16_ohm_m2": 17.2}, "structure": {"cell": {"a": 3.273, "c": 6.895}, "sites": [["Hf", "2g", 0, 0, 0.2645], ["Nb", "1c", 0.5, 0.5, 0], ["Rh", "1d", 0.5, 0.5, 0.5]], "relaxed_in": "r²SCAN", "starting_structure": "a calculated one from the Alexandria database"}, "ground_state": {"method": "r²SCAN", "program": "dft", "energy_above_hull_meV_per_atom": 32, "magnetic_order": "antiferromagnetic", "kind_of_order_is_decided_in_this_method": false}, "notes_on_the_results": {"notes": ["The plasma frequency is 5.15 eV in the ab plane and 3.40 along c, with a root mean square of 4.64. On their own k-mesh, these sums have 0.86 states per eV and atom at the Fermi level.", "The resistivity times λ is 8.88 × 10⁻¹⁶ Ω m² in the ab plane and 17.2 along c, with a harmonic mean of 10.6.", "The remaining notes are on the crystal's structure and ground state.", "The magnetic order is undecided, since the lowest states are too close to rank with confidence. DFT often gives a metal weak moments that the real one lacks, so this one's may not be real."]}, "run_times": {"this_property": ["r²SCAN single point with band energies, 5 runs (8 atoms, 1,400 k-points, spin-polarised): from 28 s (bands at 60 k-points) to 52 s (bands at 320 k-points) on 16 vCPUs, summing to 3.2 min.", "BoltzTraP2, band interpolation and Boltzmann transport, 3 runs (8 atoms, 20 bands): from 6 s (60 irreducible k-points) to 10 s (330 irreducible k-points) on 4 vCPUs (AMD EPYC), summing to 22 s.", "Together these used 52 vCPU-minutes."]}}